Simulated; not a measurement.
{"formula": "AgVO3", "space_group": "R-3", "property": "lattice thermal conductivity", "of": {"temperature_K": 600}, "method": {"name": "the phonons' Boltzmann equation with three-phonon, four-phonon and isotope scattering, and wave-like tunnelling between branches, on forces from r²SCAN", "program": "The DFT code, phono3py 4.13 and FourPhonon 1.3, with our own scripts for the force constants", "known_error": "In our tests near 300 K, some in PBEsol, crystals that were too anharmonic for this method or had imaginary modes came out at 0.3 to 4 times the measured value."}, "notes": ["The crystal is taken as perfectly ordered, and any mixing of its elements on one kind of site, as in a solid solution, would usually lower the conductivity, and greatly if their masses differ widely.", "Wavevectors q are in the reciprocal axes of the conventional cell.", "The remaining notes are on the crystal's structure and ground state.", "r²SCAN puts Cu's and Ag's filled d levels too high, so such a compound's gap is typically 0.8 to 1.5 eV too narrow, and can close."], "caution": "Some of these results are doubtful; see the notes after them.", "structure": {"cell": {"a": 5.025, "c": 16.282}, "sites": [["Ag", "6c", 0, 0, 0.1456], ["V", "6c", 0, 0, 0.3526], ["O", "18f", 0.003, 0.3889, 0.9342]], "relaxed_in": "r²SCAN", "starting_structure": "a calculated one from the Open Quantum Materials Database"}, "values": {"conductivity_W_per_m_K": null}, "ground_state": {"method": "r²SCAN", "program": "dft", "energy_above_hull_meV_per_atom": 24, "magnetic_order": "none"}, "notes_on_the_results": {"notes": ["The conductivity isn't settled, since at 600 K the calculated widths of its phonons are on average 14.8% of their frequencies, and we trust this perturbation theory only up to 8%. The fitted force constants give no imaginary phonon.", "The solution itself came to 1.60 W/(m K), as a mean over directions. That and the figures below may be far off, and count as no values. In our tests, crystals that were too anharmonic mostly came out at 0.4 to 0.9 times their measured conductivities, but CuI at 4 times. The force constants were fitted to the forces in 142 randomly displaced supercells, with Born charges found by perturbation theory with r²SCAN.", "By direction, the solution came to 1.88 W/(m K) in the plane of a and b, and 1.05 along c.", "The heat capacity is 3.24 MJ/(m³ K). In displacements as large as classical thermal motion's, the cubic forces are 22% of the harmonic ones. The strongest bonds set that figure, which says little of a loosely held atom. Over all the modes, most of which carry little heat, the phonons' widths are on average 14.8% of their frequencies. Four-phonon collisions make 22% of the scattering of those that carry the heat.", "Half of the heat is carried by phonons below 52 cm⁻¹, and nine tenths below 316, in a spectrum that reaches 811. Half is carried by free paths of over 3.6 nm, in modes that hold 1.2% of the heat capacity. Half is carried by phonons that are faster than 2.5 km/s, and half by those that live longer than 1.6 ps. These medians follow whichever modes still carry the heat, so more scattering can raise them.", "By frequency, in steps of 50 cm⁻¹ from zero, the shares of the heat are 48, 22, 5, 5, 4, 4, 5, 1, 1 and 1%, with 4% above 500. By branch, counted from the lowest at each wavevector, the first 6 carry 19, 23, 22, 3, 1 and 1%, and the other 24 together 30%.", "These are the 8 modes with the largest shares of the heat on this mesh of 1,089 wavevectors, each with its number of equivalent wavevectors, its frequency, speed and lifetime, and their joint share: branch 3 at q = (1/11, 0, 0), ×6, 41 cm⁻¹, 5.3 km/s, 6.1 ps, 7.3%; branch 2 at q = (1/11, 0, 0), ×6, 20 cm⁻¹, 2.8 km/s, 10 ps, 3.5%; branch 3 at q = (0, 0, 1/3), ×2, 34 cm⁻¹, 4.9 km/s, 9.4 ps, 3.5%; branch 2 at q = (1/11, 0, 1/3), ×6, 26 cm⁻¹, 2.8 km/s, 9.5 ps, 2.8%; branch 3 at q = (1/11, 0, 1/3), ×6, 50 cm⁻¹, 5.0 km/s, 2.9 ps, 2.6%; branch 3 at q = (0, 1/11, 1/3), ×6, 46 cm⁻¹, 4.5 km/s, 3.0 ps, 2.3%; branch 2 at q = (0, 1/11, 1/3), ×6, 28 cm⁻¹, 2.6 km/s, 7.5 ps, 1.9%; branch 1 at q = (0, 1/11, 1/3), ×6, 26 cm⁻¹, 2.9 km/s, 5.0 ps, 1.6%. The modes nearest Γ also stand for the longer waves that the mesh misses, so their shares, and those of the lowest frequencies, depend on the mesh. The four-phonon rates are sampled at random, so the lifetime and share of a mode that is scattered mostly that way can be far off.", "It would be 16% higher without four-phonon scattering, the same with one isotope of each element, and the same by relaxation times, which treat every collision as resisting the flow. Tunnelling between modes gives 49% of it, or 0.79 W/(m K), which is left out of the shares of the heat above. Our own correction for the longest sound waves, which phono3py's mesh samples poorly, gives 6% of the conductivity. In grains of 100 nm, whose walls scatter every phonon, it is 1.53 W/(m K), or 96% as much. That includes 0.79 W/(m K) of tunnelling, which was calculated again with the walls' scattering added to the modes' widths. Of the heat in those grains, tunnelling aside, half is carried below 59 cm⁻¹ and nine tenths below 324, and the lowest three branches carry 61%. With tunnelling, the conductivity within such a grain is 1.80 W/(m K) along a, 1.80 along b and 0.97 along c. Tunnelling isn't calculated again for the mean values without four-phonon scattering and with one isotope of each element, but is held at 0.79 W/(m K).", "By the fitted force constants, the lowest optical mode at Γ is 95 cm⁻¹, moving the atoms mostly along c, with 97% of its kinetic energy on Ag; and the lowest mode of the waves that double the cell, at q = (0, 0, 3/2), is 48 cm⁻¹, moving the atoms mostly perpendicular to c, with 40% of its kinetic energy on V, 37% on O and 24% on Ag. A mode can be low because its atoms are heavy, so these shares needn't show which atom is held most loosely.", "At 600 K its phonons are strongly damped. Heat then also shifts their frequencies, which is left out, and can change the value by a third or more.", "A separate calculation of its harmonic spectrum, by frozen waves, found no imaginary mode at its own wavevectors.", "The remaining notes are on the crystal's structure and ground state.", "The crystal lies 24 meV per atom above another structure of this formula, one from the Materials Project in space group Cm."]}, "run_times": {"this_property": ["Drawing of randomly displaced supercells: 1 s on 4 vCPUs (Intel Xeon).", "r²SCAN single point, 76 runs: from 12 s (30 atoms, 12 k-points) to 35 s (40 atoms, 12 k-points) on 4 vCPUs (Intel Xeon), summing to 29 min.", "r²SCAN single point, 70 runs: from 5 s (50 atoms, 12 k-points) to 21 s (40 atoms, 24 k-points) on 16 vCPUs, summing to 14 min.", "r²SCAN DFPT permittivity and Born charges with their ground state (10 atoms, 162 k-points, further k-points of its own for the field's response): 9 s on 16 vCPUs (Intel Xeon).", "phono3py and FourPhonon, phonon Boltzmann transport with three-phonon scattering and randomly sampled four-phonon processes, after a fit of force constants to given forces (10 atoms, 1,089 three-phonon q-points): 3.3 min on 16 vCPUs (Intel Xeon).", "Together these used 6.6 vCPU-hours."]}}